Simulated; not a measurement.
{"formula": "Hf2MoCr3", "space_group": "R-3m", "property": "plasma frequency and Fermi velocity", "method": {"name": "r²SCAN", "program": "The DFT code and BoltzTraP2 26.3.1", "known_error": "In our tests on 28 metals, its plasma frequencies missed the measured ones by 13% in the median and were mostly too high, most of all in the magnets Fe and FeSn, at 1.7 and 2.6 times the measured."}, "notes": ["BoltzTraP2 interpolated the bands from 2198 irreducible k-points. The sums over the Fermi surface are at 300 K, without spin–orbit coupling, averaged over magnetic domains. The plasma frequency is Drude's, unscreened. All electrons are taken to have one mean free path λ, which isn't calculated. Correlations that make electrons heavier are left out.", "These are the figures of the magnetic order that is given, and can change much with that order.", "The remaining notes are on the crystal's structure and ground state.", "r²SCAN puts the magnetic metals Cr, Fe and Co too low in energy beside many of their compounds, so one that has been made can seem unstable, most of all where that element is among its competing phases.", "r²SCAN can give a metal moments that are too large, or that the real one lacks, and can choose the wrong order."], "caution": "The crystal's structure or ground state is in some doubt; see the notes after the results.", "structure": {"cell": {"a": 5.129, "c": 12.561}, "sites": [["Hf", "6c", 0, 0, 0.3756], ["Mo", "3a", 0, 0, 0], ["Cr", "9d", 0.5, 0, 0.5]], "relaxed_in": "r²SCAN", "starting_structure": "a calculated one from the Alexandria database"}, "values": {"plasma_frequency_eV": 2.35, "rms_fermi_velocity_1e5_m_per_s": 2.41, "resistivity_times_mean_free_path_1e-16_ohm_m2": 23.8, "lowest_plasma_frequency_eV": 2.15, "highest_plasma_frequency_eV": 2.69, "resistivity_times_mean_free_path_along_best_axis_1e-16_ohm_m2": 20.3, "resistivity_times_mean_free_path_along_worst_axis_1e-16_ohm_m2": 26.0}, "ground_state": {"method": "r²SCAN", "program": "dft", "energy_above_hull_meV_per_atom": 83, "magnetic_order": "antiferromagnetic"}, "notes_on_the_results": {"notes": ["The plasma frequency is 2.15 eV in the ab plane and 2.69 along c, with a root mean square of 2.35. On their own k-mesh, these sums have 0.58 states per eV and atom at the Fermi level.", "The resistivity times λ is 26.0 × 10⁻¹⁶ Ω m² in the ab plane and 20.3 along c, with a harmonic mean of 23.8.", "The remaining notes are on the crystal's structure and ground state.", "In its magnetic order, a distortion strains the crystal by up to 1.8% and shifts atoms by up to 0.01 Å, which is averaged out in the structure that is given."]}, "run_times": {"this_property": ["r²SCAN single point with band energies, 11 runs (12 atoms, 490 k-points, spin-polarised): from 68 s (bands at 116 k-points) to 2.3 min (bands at 549 k-points) on 16 vCPUs (AMD EPYC), summing to 21 min.", "BoltzTraP2, band interpolation and Boltzmann transport, 4 runs (12 atoms): from 5 s (20 bands, 116 irreducible k-points) to 38 s (22 bands, 2,198 irreducible k-points) on 4 vCPUs (AMD EPYC), summing to 56 s.", "Together these used 5.7 vCPU-hours."]}}